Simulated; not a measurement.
{"step": "NH3* → NH2* + H*", "face": "γ-TiAl(110)", "about": "Part of a network of reactions for the thermal atomic layer deposition of TiAl on itself. The slab was cut from the crystal at rev-vdW-DF2's lattice (a = 2.808, c = 4.064 Å), and is 8.4 Å thick, with its lowest 57% of atoms held and Al outermost. Its indices are those of the usual four-atom cell, whose a is √2 times that one. In rev-vdW-DF2 it had the lowest surface energy, by only 1 to 3%, of 8 endings of 5 low-index faces that aren't polar, each in its smallest cell, at chemical potentials midway between those of the film's equilibria with its two neighbouring solids. In rev-vdW-DF2's tests of this slab with Cl, CO and an adatom, a finer k-mesh than the energies' moved an energy of adsorption by up to 0.02 eV (1.3%), a wider cell (where the site was the same) by 0.02 eV (1.4%), and more held layers by 0.09 eV (6.0%), where the percentages are of those energies' mean size. The film is taken to be this form of the crystal, though it may grow in another, or be amorphous. The clean slab has no moment in rev-vdW-DF2, but r²SCAN+rVV10 has a magnetic state that is 5 meV an atom lower, which isn't used.", "method": "Plane-wave PAW DFT in our DFT code. rev-vdW-DF2 made the structures and vibrations, from starts that learned potentials proposed, and r²SCAN+rVV10, optB88-vdW and RPBE are single points on those structures. optB88-vdW is close kin to rev-vdW-DF2, so their agreement shows little, and RPBE has no dispersion, so it binds large fragments too weakly. A star marks what is adsorbed. Each fragment is alone in its cell on a clean face, where a film that grows is crowded and rough. Energies are electronic, with no zero-point energy unless they say so. The slab is Al48Ti36, with its lowest 48 atoms held, in a cell of 1.37 nm² by 25 Å, with a dipole correction. Its k-mesh is 2×2 shifted for structures and 3×3 for energies, which are extrapolated from a Gaussian smearing of 0.2 eV. Each energy had a search for lower electronic states. rev-vdW-DF2's also tested for a magnet, and the other methods have spin only where it found one. Wavenumbers are with the slab held still, so by the reduced mass the stretch of a bond to one of its atoms is too low, by up to about half where that atom is much the lighter. Reactants and products are each at their lowest found, and apart, from runs that aren't among those timed here. Free molecules and solids were relaxed in rev-vdW-DF2 too, in cells and meshes of their own, and each method has one cutoff for them and the slab. Atoms count as bonded within 1.22 times the sum of their covalent radii plus 0.1 Å, and hollows of different stacking aren't told apart.", "search": "The learned potential PET-MAD began 18 scans and 40 guesses with the bonds half made, and refined the lowest, which it also tried at 24 other places. Another learned potential climbed from 32 copies of the lowest tops. DFT tried 1 of the lowest paths, and a lower one may exist. Moves between sites and conformers are taken to be faster than the step. One calculator jumped between all these structures, which is the likely cause of any warning on its trajectory's energy.", "known_errors": ["Against 15 barriers of small molecules on Ru, Rh, Ir and NiAl, derived from measurements (three are those of functionals that match molecular beams, one of them RPBE), the mean absolute error was 0.41 eV (46% of the mean size) in rev-vdW-DF2, 0.50 (55%) in r²SCAN+rVV10, 0.35 (39%) in optB88-vdW and 0.16 (18%) in RPBE. On average rev-vdW-DF2 put the 7 from the gas 0.56 eV (77%) too low, the 5 splittings on the surface 0.29 eV (31%) too low and the 3 recombinations 0.28 eV (22%) too high. In rev-vdW-DF2, 29 differences between them of over 0.2 eV (0.87 on average) were 58% off, and 86% had the right sign. So rev-vdW-DF2 missed our pass mark (0.2 eV and 25%, with differences under 50% off and 85% right in sign). RPBE met it. Trends between faces are barely tested. No measured case had a halogen, a precursor or a large ligand, or was on Mo or a silicide.", "A random 162 steps were searched again on PET-MAD alone, about three times as hard and from another seed. In rev-vdW-DF2 its top was over 0.1 eV lower (about 14% of a typical barrier) in 24, and that much higher in 11. Only 10 of the lower ones were converged saddles that lead to the products, and those were at most 0.5 eV lower.", "As a test of the program alone, VASP made r²SCAN+rVV10 single points on the same structures for 1099 steps of smaller fragments without spin. Its barriers differed from our DFT code's by a mean 0.004 eV (0.6% of their mean size), and by at most 0.03."], "outcome": "The top is a saddle that was converged on DFT's forces, with a negative curvature along its mode. DFT relaxations from its two sides gave the structures before and after it. Those could stop at 0.05 eV/Å, so either may be a shelf and no true minimum.", "top_above_the_reactants_eV": {"rev-vdW-DF2": 0.91, "r²SCAN+rVV10": 1.01, "optB88-vdW": 0.91, "RPBE": 1.11, "range": "0.20 eV, 20% of their mean size (0.10 eV without RPBE)"}, "top_above_the_free_molecule_eV": {"rev-vdW-DF2": 0.04, "r²SCAN+rVV10": 0.02, "optB88-vdW": 0.03, "RPBE": 0.53, "range": "0.51 eV, 329% of their mean size (0.02 eV without RPBE)", "signs": "too near zero to tell"}, "reaction_energy_eV": {"rev-vdW-DF2": -0.7, "r²SCAN+rVV10": -0.7, "optB88-vdW": -0.74, "RPBE": -0.42, "range": "0.32 eV, 50% of their mean size (0.04 eV without RPBE)", "signs": "agree"}, "rates": {"about": "By transition-state theory, at kT/h over the highest in free energy of the top and the two sides, with no tunnelling, diffusion or count of equivalent paths. Where two fragments meet, a constant is per site, and is to be multiplied by both coverages. The adsorbate's atoms vibrate harmonically on a rigid slab, with imaginary modes and those under 50 cm⁻¹ raised to that, which understates the entropy of what is loosely bound.", "°C": [200, 300, 400], "forward": {"rev-vdW-DF2_zero_point_change_to_the_top_eV": -0.22, "rev-vdW-DF2_prefactor_over_the_top_at_300_°C_per_s": "7.3e+11", "log10_rate_constant_per_s": {"rev-vdW-DF2": [4.5, 5.8, 6.7], "r²SCAN+rVV10": [3.4, 4.9, 6.0], "optB88-vdW": [4.5, 5.8, 6.7], "RPBE": [2.4, 4.1, 5.3], "range": [2.1, 1.7, 1.4], "range_without_RPBE": [1.1, 0.9, 0.7]}}, "backward": {"rev-vdW-DF2_zero_point_change_to_the_top_eV": -0.09, "rev-vdW-DF2_prefactor_over_the_top_at_300_°C_per_s": "1.9e+13", "log10_rate_constant_per_s": {"rev-vdW-DF2": [-3.0, -0.1, 2.0], "r²SCAN+rVV10": [-4.1, -1.0, 1.2], "optB88-vdW": [-3.4, -0.4, 1.7], "RPBE": [-2.2, 0.6, 2.6], "range": [1.9, 1.6, 1.4], "range_without_RPBE": [1.1, 0.9, 0.8]}}, "from_the_gas": {"about": "Of an ideal gas that is trapped at every collision, and then either leaves or takes this step, on 15 sites a nm².", "collisions_per_site_and_s_at_10_Pa": [20000.0, 18000.0, 16000.0], "log10_chance_per_collision": {"rev-vdW-DF2": [-2.2, -2.3, -2.3], "r²SCAN+rVV10": [-2.0, -2.1, -2.2], "optB88-vdW": [-2.2, -2.3, -2.3], "RPBE": [-7.4, -6.6, -6.0], "range": [5.4, 4.5, 3.8], "range_without_RPBE": [0.2, 0.2, 0.1]}}}, "in_rev-vdW-DF2": {"apart": {"NH3*": "N to 1 Al", "H*": "H to 1 Al and 2 Ti", "NH2*": "N to 2 Al"}, "along_the_path": {"before": {"eV_against_the_top_on_the_structures_mesh": -0.92, "parting_N1–H4_Å": 1.03, "bonded": "N to 1 Al"}, "top": {"eV_against_the_top_on_the_structures_mesh": 0.0, "parting_N1–H4_Å": 1.46, "bonded": "N to 1 Al"}, "after": {"eV_against_the_top_on_the_structures_mesh": -0.98, "parting_N1–H4_Å": 3.07, "bonded": "N to 1 Al; H to 1 Al and 2 Ti"}}, "at_the_top": {"bonds_to_the_slab_Å": {"N1–Al(s)": [1.92]}, "own_bonds_Å": {"N1–H2": 1.03, "N1–H3": 1.03}, "bader_charge_e": -0.89, "bader_charges_e": {"N1": -1.34, "H2": 0.36, "H3": 0.36, "H4": -0.26}, "work_function_eV": {"clean": 4.29, "with_it": 3.99}, "largest_move_of_a_slab_atom_Å": 0.36, "wavenumbers_cm-1": "1342i 142 181 411 472 590 660 876 1016 1478 3329 3436", "structure_Å": "N1 0.00 0.00 1.61; H2 -0.18 -0.84 2.17; H3 -0.18 0.84 2.17; H4 -1.03 0.00 0.57; Al(s) 1.34 0.00 0.24"}}, "notes": ["No barrier was sought between the gas and its adsorbed state."], "run_times": ["a search for a fragment's poses with the learned potential PET-MAD (88 atoms): 89 s on 16 vCPUs (AMD EPYC).", "a search for a step's saddles with the learned potential PET-MAD (88 atoms): 1,743 s on 16 vCPUs (AMD EPYC).", "rev-vdW-DF2 search for a saddle and its ends in our DFT code, with the learned potential PET-MAD choosing the steps (88 atoms): 391 s on 16 vCPUs (AMD EPYC).", "rev-vdW-DF2 relaxation of a slab in our DFT code (84 atoms): 24 s on 16 vCPUs (AMD EPYC).", "rev-vdW-DF2 single point on a slab in our DFT code, with a search for lower electronic states, 3 runs (84 to 88 atoms): 22 to 860 s each on 16 vCPUs (AMD EPYC, Intel Xeon).", "r²SCAN+rVV10 single point on a slab in our DFT code, with a search for lower electronic states, 2 runs (84 to 88 atoms): 85 to 354 s each on 16 vCPUs (AMD EPYC, Intel Xeon).", "optB88-vdW single point on a slab in our DFT code, with a search for lower electronic states, 2 runs (84 to 88 atoms): 35 to 39 s each on 16 vCPUs (AMD EPYC).", "RPBE single point on a slab in our DFT code, with a search for lower electronic states, 2 runs (84 to 88 atoms): 26 to 36 s each on 16 vCPUs (AMD EPYC).", "searches for saddles and their ends with a learned potential, and not DFT (88 atoms): 18 s on one shared H100.", "rev-vdW-DF2 force constants of an adsorbate by finite differences in our DFT code (88 atoms): 332 s on 16 vCPUs (AMD EPYC)."]}